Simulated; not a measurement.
{"formula": "C2H3N3OS", "space_group": "P-1", "property": "effective masses", "method": {"name": "r²SCAN+rVV10 without spin–orbit coupling or phonons, as the bare bands' conductivity masses, averaged over each edge's carriers at 300 K", "program": "The DFT code and BoltzTraP2 26.3.1"}, "notes": ["A carrier's mass is the harmonic mean over directions.", "The distance to the next band is the least at one k-point, among the states within 0.1 eV of the edge.", "A density-of-states mass gives the effective density of states at 300 K, and can lie under the conductivity mass where a band isn't parabolic.", "Values are capped at 50 mₑ. A heavier mass is only rough, and the interpolation's noise can make it far too light.", "The remaining notes are on the crystal's structure and ground state.", "In a crystal of molecules, the gap in r²SCAN+rVV10 was typically 35 to 45% narrower than by G₀W₀ in our tests."], "values": {"electron_mass_mₑ": 4.8, "electron_masses_by_direction_mₑ": {"at 4° from the normal to the ab plane": 2.6, "at 4° from b": 5.9, "at 9° from a": 14}, "electron_density_of_states_mass_mₑ": 5.4, "effective_density_of_conduction_states_at_300_K_per_cm3": 3.2e+20, "conduction_bottom_at": "Γ", "distance_to_the_next_conduction_band_eV": 0.04, "hole_mass_mₑ": 18, "hole_masses_by_direction_mₑ": {"at 19° from [110]": 11, "at 3° from [1−10]": 16, "at 3° from the normal to the ab plane": "over 50"}, "hole_density_of_states_mass_mₑ": 11, "effective_density_of_valence_states_at_300_K_per_cm3": 9.7e+20, "valence_top_at": "Γ", "distance_to_the_next_valence_band_eV": 0.01}, "structure": {"cell": {"a": 6.952, "b": 10.033, "c": 10.452, "alpha": 64.95, "beta": 74.97, "gamma": 78.68}, "sites": [["C", "2i", 0.1125, 0.4834, 0.1804], ["C", "2i", 0.178, 0.0495, 0.523], ["C", "2i", 0.2305, 0.9057, 0.1055], ["C", "2i", 0.2619, 0.1102, 0.8624], ["C", "2i", 0.328, 0.4421, 0.9673], ["C", "2i", 0.3536, 0.8006, 0.5523], ["H", "2i", -0.0046, 0.3791, 0.3917], ["H", "2i", 0.0515, 0.9544, 0.743], ["H", "2i", 0.09, 0.434, 0.688], ["H", "2i", 0.06, 0.238, 0.9613], ["H", "2i", 0.1587, 0.7791, 0.3182], ["H", "2i", 0.2378, 0.6619, 0.8454], ["H", "2i", 0.3359, 0.6947, 0.2146], ["H", "2i", 0.4309, 0.3077, 0.5475], ["H", "2i", 0.475, 0.5905, 0.632], ["O", "2i", 0.1011, 0.1777, 0.4885], ["O", "2i", 0.2888, 0.1961, 0.7353], ["O", "2i", 0.4393, 0.4032, 0.8742], ["N", "2i", 0.0135, 0.4798, 0.3109], ["N", "2i", 0.1085, 0.601, 0.0621], ["N", "2i", 0.1285, 0.028, 0.1093], ["N", "2i", 0.1511, 0.1394, 0.9747], ["N", "2i", 0.1528, 0.9414, 0.6551], ["N", "2i", 0.2303, 0.5761, 0.9469], ["N", "2i", 0.2299, 0.7776, 0.2212], ["N", "2i", 0.2477, 0.8036, 0.6735], ["N", "2i", 0.4534, 0.6755, 0.5381], ["S", "2i", 0.2641, 0.3304, 0.1578], ["S", "2i", 0.3447, 0.9695, 0.4044], ["S", "2i", 0.3609, 0.9182, 0.9339]], "relaxed_in": "r²SCAN+rVV10", "starting_structure": "a measured one from the Crystallography Open Database"}, "ground_state": {"method": "r²SCAN+rVV10", "program": "dft", "energy_above_hull_meV_per_atom": 181, "magnetic_order": "none"}, "notes_on_the_results": {"notes": ["Holes, whose edge lies at Γ: 11.0 mₑ at 19° from [110], 16.0 at 3° from [1−10] and 120 at 3° from the normal to the ab plane, with a harmonic mean of 18.5. Their density-of-states mass, with all bands and valleys, is 11.5 mₑ. At the edge's own wavevector, the next band lies 0.30 eV lower. Among the states within 0.1 eV of the edge, that vertical distance falls to about 0.01 eV.", "The remaining notes are on the crystal's structure and ground state.", "Its volume ends 8% smaller than in the measured structure from which it began. The calculation leaves out thermal and zero-point expansion."], "on_the_method": {"known_error": "We have no test on crystals of molecules or on bands as narrow as its electrons' and holes', whose masses depend strongly on the functional, and whose real carriers often hop as small polarons."}}, "run_times": {"this_property": ["r²SCAN+rVV10 single point with band energies, 5 runs (60 atoms, 18 k-points): from 37 s (bands at 50 k-points) to 2.6 min (bands at 320 k-points) on 16 vCPUs (Intel Xeon), summing to 7.7 min.", "BoltzTraP2, band interpolation and Boltzmann transport (60 atoms, 10 bands, 537 irreducible k-points): 7 s on 4 vCPUs (AMD EPYC).", "Together these used 2.1 vCPU-hours."]}}